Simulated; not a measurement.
{"formula": "Mn3TeO8", "space_group": "P1", "property": "band gap and magnetic moments under pressure", "method": {"name": "r²SCAN+U (U = 1.7 eV on Mn), from cells of slightly less and more volume with the shape and atoms relaxed, at 0 K", "program": "dft", "known_error": "In our tests of r²SCAN on nine mostly stiff crystals without moments, the gap's dE/d ln V was on average 1.0 eV from the measured one and its dE/dP 7 meV per GPa, though a soft crystal's error per GPa can be many times that, and those tests say nothing of a magnet's slopes."}, "notes": ["The slopes leave out spin–orbit coupling, which can change them.", "The remaining notes are on the crystal's structure and ground state.", "In our tests on oxides, the gap in r²SCAN with a U missed measured ones by 0.5 eV on average, and was about as often too wide as too narrow.", "r²SCAN+U can choose the wrong magnetic order, or give one to a crystal that really has none."], "caution": "The crystal's structure or ground state is in some doubt; see the notes after the results.", "structure": {"cell": {"a": 4.546, "b": 4.909, "c": 5.581, "alpha": 87.87, "beta": 87.43, "gamma": 85.61}, "sites": [["Mn", "1a", 0, 0, 0], ["Mn", "1a", 0.0123, 0.4994, 0.3125], ["Mn", "1a", 0.5049, 0.0023, 0.4891], ["Te", "1a", 0.5041, 0.4965, 0.7926], ["O", "1a", 0.2425, 0.1698, 0.2754], ["O", "1a", 0.2407, 0.6621, 0.0307], ["O", "1a", 0.2746, 0.1816, 0.7598], ["O", "1a", 0.2827, 0.6925, 0.5407], ["O", "1a", 0.7275, 0.3089, 0.5314], ["O", "1a", 0.729, 0.807, 0.7448], ["O", "1a", 0.7615, 0.331, 0.0219], ["O", "1a", 0.7684, 0.8351, 0.2599]], "relaxed_in": "r²SCAN+U (U = 1.7 eV on Mn)", "starting_structure": "a calculated one from the Open Quantum Materials Database"}, "values": {"gap_slope_with_pressure_meV_per_GPa": -7.3, "gap_slope_with_log_volume_eV": 1.29, "least_direct_gap_slope_with_log_volume_eV": 1.34, "log_moment_slope_with_log_volume": 0.34, "hydrostatic_bulk_modulus_GPa": 176}, "ground_state": {"method": "r²SCAN+U", "program": "dft", "energy_above_hull_meV_per_atom": 29, "band_gap_eV": 0.92, "band_gap_with_spin_orbit_eV": 0.92, "magnetic_order": "antiferromagnetic", "kind_of_order_is_decided_in_this_method": false}, "notes_on_the_results": {"notes": ["With 2% less and more volume (steps of 0.02 in ln V), and the shape and atoms relaxed, in the same magnetic order, the pressure changes by +3.73 and −3.30 GPa, which is a bulk modulus of 176 GPa. Each 1% of volume changes a by 0.42%, b by 0.27% and c by 0.34%, and the angles too.", "The r²SCAN+U gap changes by −27 meV when squeezed and by +25 meV when stretched, so dE/d ln V is 1.29 eV and dE/dP is −7.3 meV per GPa.", "The least direct gap changes by −28 meV when squeezed and by +26 meV when stretched, so its dE/d ln V is 1.34 eV and its dE/dP is −7.6 meV per GPa.", "The integral of the spin density's size, which is 0.95 μB per atom, changes by −0.69% when squeezed and by +0.69% when stretched, so d ln m/d ln V is 0.34.", "The remaining notes are on the crystal's structure and ground state.", "The magnetic order is undecided, since the lowest states are too close to rank with confidence.", "The gap depends on the order: in r²SCAN+U and on the same k-points, another state, with a net moment of 11.0 μB per formula unit, has a gap that is 0.70 eV narrower."]}, "run_times": {"this_property": ["r²SCAN+U relaxation in a fixed cell, 11 runs (24 atoms, 160 k-points, spin-polarised): from 84 s (4 steps) to 2.6 min (6 steps) on 16 vCPUs (AMD EPYC), summing to 22 min.", "r²SCAN+U single point with band energies, 3 runs (24 atoms, 160 k-points, bands at 65 k-points, spin-polarised): 52 to 82 s each on 16 vCPUs (AMD EPYC), summing to 3.5 min.", "Together these used 6.8 vCPU-hours."]}}